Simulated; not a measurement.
{"formula": "Ca2BiNbO6", "space_group": "Cmc2_1", "property": "effective masses", "method": {"name": "r²SCAN without spin–orbit coupling or phonons, as the bare bands' conductivity masses, averaged over each edge's carriers at 300 K", "program": "The DFT code and BoltzTraP2 26.3.1"}, "notes": ["A carrier's mass is the harmonic mean over directions.", "The distance to the next band is the least at one k-point, among the states within 0.1 eV of the edge.", "Spin–orbit coupling on its heavy atoms can change the masses markedly.", "Coordinates of k are in the reciprocal axes of the conventional cell.", "The remaining notes are on the crystal's structure and ground state.", "With spin–orbit coupling a gap in r²SCAN is usually too narrow, so it needn't be nearer the real one than the gap without."], "caution": "Some of these results are doubtful; see the notes after them.", "values": {"electron_mass_mₑ": 0.95, "electron_masses_by_direction_mₑ": {"along c": 0.54, "along a": 0.85, "along b": 10}, "electron_density_of_states_mass_mₑ": 2.7, "effective_density_of_conduction_states_at_300_K_per_cm3": 1.1e+20, "conduction_bottom_at": "near k = (0.57, 0.1, 0)", "distance_to_the_next_conduction_band_eV": 0.54, "hole_mass_mₑ": 4.5, "hole_masses_by_direction_mₑ": {"along c": 2.1, "along b": 7.1, "along a": 17}, "hole_density_of_states_mass_mₑ": 6.4, "effective_density_of_valence_states_at_300_K_per_cm3": 4e+20, "valence_top_at": "zone-boundary point k = (0, 1, 0)", "distance_to_the_next_valence_band_eV": 0.5}, "structure": {"cell": {"a": 8.998, "b": 12.129, "c": 5.645}, "sites": [["Ca", "8b", 0.197, 0.1044, 0], ["Bi", "4a", 0, 0.4127, 0.0168], ["Nb", "4a", 0, 0.186, 0.4606], ["O", "4a", 0, 0.0499, 0.3107], ["O", "4a", 0, 0.1849, 0.7907], ["O", "8b", 0.1518, 0.4943, 0.7553], ["O", "8b", 0.1643, 0.2528, 0.3299]], "relaxed_in": "r²SCAN", "starting_structure": "a calculated one from the Open Quantum Materials Database"}, "ground_state": {"method": "r²SCAN", "program": "dft", "energy_above_hull_meV_per_atom": 40, "magnetic_order": "none"}, "notes_on_the_results": {"notes": ["The remaining notes are on the crystal's structure and ground state.", "Without spin–orbit coupling, a wide gap in r²SCAN of an oxide of Bi is typically within about 10% of the measured edge of absorption."], "on_the_method": {"known_error": "We have no test on bands as narrow as its holes', whose masses depend strongly on the functional, and whose real carriers often hop as small polarons."}}, "run_times": {"this_property": ["r²SCAN single point with band energies, 5 runs (20 atoms, 36 k-points): from 18 s (bands at 42 k-points) to 44 s (bands at 320 k-points) on 16 vCPUs (AMD EPYC), summing to 2.9 min.", "r²SCAN single point with band energies (20 atoms, 36 k-points, bands at 2 k-points): 20 s on 4 vCPUs (AMD EPYC).", "BoltzTraP2, band interpolation and Boltzmann transport (20 atoms, 2 bands, 460 irreducible k-points): 3 s on 4 vCPUs (Intel Xeon).", "Together these used 48 vCPU-minutes."]}}